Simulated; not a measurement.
{"step": "Al(CH3)3* + RuOF4* → Al(CH3)3F* + RuOF3*", "face": "Ru(0001)", "about": "Part of a network of reactions for the thermal atomic layer deposition of Ru on itself. The slab was cut from the crystal at rev-vdW-DF2's lattice (a = 2.711, c = 4.276 Å), and is 6.4 Å thick, with its lowest 50% of atoms held. In rev-vdW-DF2's tests of this slab with Cl, CO and an adatom, a finer k-mesh than the energies' moved an energy of adsorption by up to 0.01 eV (0.5%), a wider cell (where the site was the same) by 0.01 eV (0.6%), and more held layers by 0.07 eV (3.3%), where the percentages are of those energies' mean size.", "method": "Plane-wave PAW DFT in our DFT code. rev-vdW-DF2 made the structures and vibrations, from starts that learned potentials proposed, and r²SCAN+rVV10, optB88-vdW and RPBE are single points on those structures. optB88-vdW is close kin to rev-vdW-DF2, so their agreement shows little, and RPBE has no dispersion, so it binds large fragments too weakly. A star marks what is adsorbed. Each fragment is alone in its cell on a clean face, where a film that grows is crowded and rough. Energies are electronic, with no zero-point energy unless they say so. The slab is Ru100, with its lowest 50 atoms held, in a cell of 1.59 nm² by 25 Å, with a dipole correction. Its k-mesh is 2×2 shifted for structures and 3×3 shifted for energies, which are extrapolated from a Gaussian smearing of 0.2 eV. Each energy had a search for lower electronic states. rev-vdW-DF2's also tested for a magnet, and the other methods have spin only where it found one. Wavenumbers are with the slab held still, so by the reduced mass the stretch of a bond to one of its atoms is too low, by up to about half where that atom is much the lighter. Reactants and products are each at their lowest found, and apart, from runs that aren't among those timed here. For a metal complex that any cycle doses, a whole silane, H2, O2, O3 and N2O, that is only among the forms in which it lands from the gas. Atoms count as bonded within 1.22 times the sum of their covalent radii plus 0.1 Å, and hollows of different stacking aren't told apart.", "search": "The learned potential PET-MAD began 36 scans and 80 guesses with the bonds half made, and refined the lowest, which it also tried at 24 other places. Another learned potential climbed from 32 copies of the lowest tops. DFT tried 4 of the lowest paths, and a lower one may exist. Moves between sites and conformers are taken to be faster than the step. One calculator jumped between all these structures, which is the likely cause of any warning on its trajectory's energy.", "known_errors": ["Against 15 barriers of small molecules on Ru, Rh, Ir and NiAl, derived from measurements (three are those of functionals that match molecular beams, one of them RPBE), the mean absolute error was 0.41 eV (46% of the mean size) in rev-vdW-DF2, 0.50 (55%) in r²SCAN+rVV10, 0.35 (39%) in optB88-vdW and 0.16 (18%) in RPBE. On average rev-vdW-DF2 put the 7 from the gas 0.56 eV (77%) too low, the 5 splittings on the surface 0.29 eV (31%) too low and the 3 recombinations 0.28 eV (22%) too high. In rev-vdW-DF2, 29 differences between them of over 0.2 eV (0.87 on average) were 58% off, and 86% had the right sign. So rev-vdW-DF2 missed our pass mark (0.2 eV and 25%, with differences under 50% off and 85% right in sign). RPBE met it. Trends between faces are barely tested. No measured case had a halogen, a precursor or a large ligand, or was on Mo or a silicide.", "In all 26 whole reactions that were checked against tabulated enthalpies (of metal halides, carbonyls and RuO₄), all four methods put the way from the gaseous precursor to the film too far uphill, by a mean 1.6 to 1.9 eV a molecule (47% to 57% of the mean size). Their spread doesn't show this error, and how it's shared among the steps is unknown.", "A random 162 steps were searched again on PET-MAD alone, about three times as hard and from another seed. In rev-vdW-DF2 its top was over 0.1 eV lower (about 14% of a typical barrier) in 24, and that much higher in 11. Only 10 of the lower ones were converged saddles that lead to the products, and those were at most 0.5 eV lower.", "As a test of the program alone, VASP made r²SCAN+rVV10 single points on the same structures for 1099 steps of smaller fragments without spin. Its barriers differed from our DFT code's by a mean 0.004 eV (0.6% of their mean size), and by at most 0.03."], "outcome": "On the lowest proposed path DFT couldn't converge this step's saddle, so the barrier is only an estimate, which may be too high or too low. The top is no stationary point: DFT relaxed it with its reacting coordinates held where PET-MAD's path was highest, and with springs on any other bond within the adsorbate that was about to part. ", "reaction_energy_eV": {"rev-vdW-DF2": -1.87, "r²SCAN+rVV10": -1.84, "optB88-vdW": -1.84, "RPBE": -2.03, "range": "0.19 eV, 10% of their mean size (0.03 eV without RPBE)", "signs": "agree"}, "in_rev-vdW-DF2": {"apart": {"Al(CH3)3*": "Al to 3 Ru; C to 1 Ru (×3)", "RuOF4*": "Ru to 3 Ru; F to 1 Ru (×3); O to 2 Ru", "Al(CH3)3F*": "Al to 3 Ru; C to 2 Ru (×2); H to 1 Ru (×2); F to 1 Ru", "RuOF3*": "Ru to 2 Ru; F to 1 Ru (×2); O to 1 Ru"}, "at_the_top": {"bonds_to_the_slab_Å": {"Al1–Ru(s)": [2.45, 2.52, 3.03], "C6–Ru(s)": [2.23, 2.38], "H9–Ru(s)": [1.87], "C10–Ru(s)": [2.2, 2.39], "H12–Ru(s)": [1.89], "Ru14–Ru(s)": [2.41, 2.68, 2.98], "F16–Ru(s)": [2.15], "F17–Ru(s)": [2.13], "F18–Ru(s)": [2.17], "O19–Ru(s)": [2.01, 2.11, 2.21]}, "own_bonds_Å": {"Al1–C2": 1.96, "Al1–C6": 2.41, "C6–H9": 1.17, "Al1–C10": 2.42, "C10–H12": 1.17, "Ru14–F15": 1.91, "Ru14–F16": 2.0, "Ru14–F17": 1.99, "Ru14–F18": 2.17, "Ru14–O19": 2.26}, "bader_charge_e": -1.3, "bader_charges_e": {"Al1": 2.06, "C2": -0.73, "C6": -0.43, "C10": -0.42, "Ru14": 1.36, "F15": -0.56, "F16": -0.59, "F17": -0.59, "F18": -0.69, "O19": -0.88}, "work_function_eV": {"clean": 5.29, "with_it": 5.39}, "d_band_centre_of_the_bonded_atoms_when_clean_eV": -1.46, "largest_move_of_a_slab_atom_Å": 0.14, "wavenumbers_cm-1": "132i 62i 53 80 92 115 126 132 141 147 166 184 196 201 210 229 235 245 261 269 279 285 310 316 326 337 386 401 459 463 477 570 637 649 654 670 672 838 873 1158 1190 1225 1350 1379 1401 1405 1498 1510 2200 2235 2734 2812 2823 2929 2955 3004 3010", "structure_Å": "Al1 0.00 0.00 2.11; C2 0.02 -0.50 4.00; H3 -0.05 0.38 4.66; H4 -0.83 -1.17 4.24; H5 0.94 -1.04 4.25; C6 2.26 0.84 1.94; H7 2.97 0.17 2.46; H8 1.59 1.25 2.74; H9 2.88 1.83 1.86; C10 -2.32 0.65 1.85; H11 -1.83 0.77 2.85; H12 -2.68 1.76 1.83; H13 -3.23 0.05 2.13; Ru14 -0.29 4.71 2.07; F15 -0.76 4.45 3.90; F16 1.69 4.46 2.23; F17 -0.13 6.70 2.15; F18 -0.19 2.54 2.10; O19 -2.38 5.23 1.39; Ru(s) -1.35 -0.23 0.08; Ru(s) 1.52 -0.21 0.12; Ru(s) 0.06 2.16 -0.02; Ru(s) 2.83 2.09 0.00; Ru(s) -2.65 2.08 -0.03; Ru(s) 1.50 4.42 0.09; Ru(s) 0.11 6.86 0.05; Ru(s) -1.31 4.40 -0.09; Ru(s) -3.97 4.47 0.06; Ru(s) -2.63 6.86 0.07"}}, "notes": ["Whatever has over nine atoms other than H is in a wider cell than the rest. Each energy is taken against its own cell's clean slab.", "In rev-vdW-DF2, r²SCAN+rVV10, optB88-vdW, RPBE the top lies below the reactants or the products, so the barrier is only the rise to the higher of those."], "doubts": ["Some of these results are doubtful; see the notes after them."], "notes_on_the_results": {"doubts": ["Al(CH3)3F* is 1.31 eV higher in rev-vdW-DF2 in the lowest pose found with no bond past the usual limit.", "Al(CH3)3F* has a pose 0.19 eV lower in rev-vdW-DF2 that counts as broken, though its Al–C distance is only 2.76 Å, so its energy depends on where a bond is taken to end."]}, "run_times": ["a search for a fragment's poses with the learned potential PET-MAD (113 atoms): 1,029 s on 16 vCPUs (AMD EPYC).", "a search for a step's saddles with the learned potential PET-MAD (119 atoms): 4,878 s on 16 vCPUs (Intel Xeon).", "rev-vdW-DF2 search for a saddle and its ends in our DFT code, with the learned potential PET-MAD choosing the steps (119 atoms): 12,116 s on 16 vCPUs (Intel Xeon).", "rev-vdW-DF2 relaxation of a slab in our DFT code (100 atoms): 82 s on 16 vCPUs (AMD EPYC).", "rev-vdW-DF2 single point on a slab in our DFT code, with a search for lower electronic states, 3 runs (100 to 119 atoms): 47 to 1,793 s each on 16 vCPUs (AMD EPYC, Intel Xeon).", "r²SCAN+rVV10 single point on a slab in our DFT code, with a search for lower electronic states, 2 runs (100 to 119 atoms): 266 to 740 s each on 16 vCPUs (AMD EPYC).", "optB88-vdW single point on a slab in our DFT code, with a search for lower electronic states, 2 runs (100 to 119 atoms): 78 to 254 s each on 16 vCPUs (AMD EPYC, Intel Xeon).", "RPBE single point on a slab in our DFT code, with a search for lower electronic states, 2 runs (100 to 119 atoms): 54 to 155 s each on 16 vCPUs (AMD EPYC, Intel Xeon).", "searches for saddles and their ends with a learned potential, and not DFT (119 atoms): 38 s on one shared H100.", "rev-vdW-DF2 force constants of an adsorbate by finite differences in our DFT code, 4 runs (119 atoms): 1,193 to 3,023 s each on 16 vCPUs (Intel Xeon)."]}